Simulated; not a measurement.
{"formula": "Hf2SnC", "space_group": "P6_3/mmc", "property": "the elastic constants, and the bulk, shear and Young's moduli", "method": {"name": "small strains, starting from the crystal as relaxed in BLYP", "program": "our DFT code", "run_in": "BLYP", "as_run": ["Our DFT code strained the relaxed crystal, in BLYP."], "in_general": "The cell is strained slightly along each independent direction, its atoms are relaxed, and the elastic constants are read from the stresses, in the ground state's own method and magnetic order. The moduli are Hill's means for a dense polycrystal at 0 K. They say how a perfect crystal gives at first, and nothing of when it yields or breaks. Our DFT code, VASP or ABINIT gives the forces and stresses, and our own scripts fit the constants to them. Outside our DFT code they also relax the atoms, and they correct VASP's stress for its cutoff."}, "notes": ["Our DFT code strained the relaxed crystal, in BLYP."], "values": {"bulk_modulus_in_GPa": 123, "shear_modulus_in_GPa": 75, "Young's_modulus_in_GPa": 187}, "structure": {"cell": {"a": 3.398, "c": 14.605}, "sites": [["Hf", "4f", "1/3", "2/3", 0.5838], ["Sn", "2c", "1/3", "2/3", 0.25], ["C", "2a", 0, 0, 0]], "relaxed_in": "BLYP", "starting_structure": "a calculated one from the Materials Project"}, "notes_on_the_results": {"notes": ["Elastic constants in GPa (atoms relaxed under strains of about 2%, x along a and y in the plane of a and b): C₁₁ = 220, C₁₂ = 69.1, C₁₃ = 76.1, C₃₃ = 225, C₄₄ = 75.8.", "A polycrystal, by Hill's mean: bulk modulus 123 GPa, shear modulus 75.1 GPa, Young's modulus 187 GPa, Poisson's ratio 0.25."]}, "run_times": {"this_calculation": ["Our DFT code, BLYP relaxation in a fixed cell for the elastic constants, 4 runs (8 atoms, 2,000 k-points): from 18 s (3 steps) to 3.0 min (4 steps) on 16 vCPUs, summing to 5.8 min."]}}